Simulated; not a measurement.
{"material": "amorphous Si₈₇Zr₁₃ oxynitride with 57% N", "nominal_atomic_percent": {"N": 34.7, "O": 26.18, "Si": 34.03, "Zr": 5.09}, "how_its_cells_were_made": "The learned potential PET-MAD-S 1.6 cooled 6 melts of about 98 atoms (starting temperature 3800 to 4100 K) at 83 to 91 K/ps, with its pressure corrected to DFT's, to 45% of their starting temperature, and then to 300 K in a few ps. VASP, in r²SCAN+rVV10 without spin, then relaxed each glass's atoms and volume at 0 K. Springs kept the hot anions from pairing. So fast a quench leaves more disorder than a real glass has, and the composition may really crystallise or unmix.", "cell": "Number 5 of 6. One cell's values scatter about the glass's.", "atoms_in_the_cell": {"N": 34, "O": 27, "Si": 34, "Zr": 5}, "structure": {"method": "A learned potential's quench, last relaxed in r²SCAN+rVV10 by our DFT code.", "cubic_cell_side_angstrom": 10.68, "positions_angstrom": {"N": [[0.16, 2.51, 5.78], [3.66, 9.41, 4.05], [1.69, 10.67, 9.29], [2.58, 2.12, 1.09], [2.6, 9.59, 6.77], [6.63, 7.16, 5.08], [9.2, 5.65, 1.44], [8.76, 1.38, 4.58], [0.24, 1.83, 2.78], [4.89, 2.69, 2.91], [10.38, 4.86, 7.27], [5.69, 4.26, 9.54], [6.43, 10.25, 4.08], [1.19, 4.57, 2.08], [7.72, 3.35, 0.64], [4.32, 5.02, 1.36], [7.08, 9.79, 8.83], [9.17, 7.17, 6.12], [10.08, 9.24, 10.44], [2.26, 2.82, 3.89], [4.21, 9.47, 9.2], [1.79, 8.04, 9.39], [2.75, 7.13, 2.76], [0.21, 8.84, 2.68], [9.02, 9.41, 4.55], [7.38, 1.64, 9.54], [5.03, 5.66, 7.19], [5.24, 7.33, 2.76], [2.31, 9.5, 1.0], [1.19, 0.11, 4.63], [2.37, 4.57, 6.01], [4.6, 3.1, 5.99], [4.02, 0.92, 4.99], [6.7, 5.07, 2.8]], "O": [[9.3, 3.29, 8.93], [4.54, 0.28, 2.15], [2.67, 5.61, 10.08], [8.31, 3.33, 6.53], [8.82, 3.47, 2.97], [0.15, 5.55, 10.05], [4.15, 4.68, 4.02], [3.72, 1.11, 7.73], [7.78, 8.77, 1.08], [6.08, 7.15, 9.18], [6.18, 1.03, 6.98], [5.42, 8.42, 7.04], [0.31, 5.36, 4.95], [8.42, 0.62, 2.33], [0.94, 7.13, 0.97], [8.2, 7.3, 3.29], [4.03, 7.6, 0.33], [0.08, 9.21, 7.65], [3.33, 3.73, 8.3], [5.05, 2.25, 0.27], [7.71, 5.34, 8.15], [10.35, 3.29, 0.51], [9.7, 1.1, 10.63], [0.93, 8.4, 5.13], [1.17, 6.93, 7.02], [3.93, 7.05, 5.24], [8.74, 0.87, 7.26]], "Si": [[1.25, 8.51, 6.74], [6.66, 6.67, 3.43], [7.98, 10.65, 3.94], [1.63, 8.27, 1.97], [10.61, 4.85, 0.89], [9.21, 1.93, 3.03], [5.31, 7.04, 6.18], [8.29, 7.84, 4.96], [8.86, 4.28, 7.75], [4.73, 1.52, 6.52], [0.56, 9.25, 9.2], [9.02, 2.6, 10.36], [5.13, 4.38, 2.69], [1.53, 2.92, 2.24], [6.47, 2.92, 10.25], [4.9, 10.57, 3.72], [3.97, 7.81, 3.81], [3.83, 4.37, 6.89], [0.93, 1.77, 4.41], [5.76, 8.69, 8.62], [3.08, 10.4, 8.24], [3.14, 8.77, 10.33], [2.76, 10.3, 5.19], [0.05, 9.45, 4.25], [6.14, 5.59, 8.56], [3.95, 2.83, 4.41], [4.14, 6.66, 1.6], [7.31, 0.67, 8.09], [0.76, 4.09, 6.21], [10.47, 6.29, 6.35], [8.07, 4.46, 1.92], [1.4, 6.56, 10.11], [9.14, 1.99, 6.11], [4.24, 1.77, 1.63]], "Zr": [[1.06, 0.46, 0.49], [9.42, 7.77, 1.46], [3.67, 3.94, 10.21], [2.1, 5.27, 3.94], [8.22, 10.25, 10.59]]}}, "density": {"method": "The volume that VASP's r²SCAN+rVV10 gave after the learned potential's quench.", "known_error": "It was 4% from the measured density (root mean square) in 45 oxide glasses and dense films.", "g_per_cm3": 3.16}, "thermal_conductivity": {"method": "Calculated by the harmonic theory of Allen and Feldman, in r²SCAN+rVV10 without spin, by our plane-wave PAW DFT code. That relaxed the cell's atoms again at its volume, to 0.003 eV/Å, and found its force constants by perturbation theory, at 500 eV and Γ. They were interpolated to 4×4×4 wavevectors, with the long-ranged forces of the Born charges. A mode's diffusivity sums its couplings to the others by the heat flux, and we gave that sum's delta function a Gaussian's standard deviation of 1.7 meV, which is four spacings of the lower half of the modes. The modes have Bose–Einstein statistics, and the structure is frozen at every temperature. Anharmonicity, the long free paths of sound waves, any electrons' heat and a film's interfaces are left out.", "known_error": "It usually reads low, and it failed its check on films. For about 55 bulk oxide glasses at room temperature, it gave a median 0.8 of the measured value, and 0.65 to 1.1 for eight in ten. About a quarter of those were measured as diffusivities, which we multiplied by our own heat capacities. For 19 oxide and nitride films the median was 0.8 too, but that range was 0.5 to 1.6, and it predicted the changes between one laboratory's films no better than assuming none. In–Zn and In–Ga–Zn oxides read 0.45 to 0.75, and no oxide of Hf or Zr could be checked. Other temperatures are nearly unchecked, and the cold values can be much lower still, as Si₃N₄'s was at 100 K.", "cautions": ["Some of these results are doubtful; see the notes after them."], "at_300_k_w_per_m_k": 1.04, "along_x_y_and_z_at_300_k_w_per_m_k": [1.08, 1.08, 0.968], "by_temperature_w_per_m_k": {"100 K": 0.424, "150 K": 0.647, "200 K": 0.817, "250 K": 0.945, "300 K": 1.04, "400 K": 1.18, "500 K": 1.26, "600 K": 1.32}, "notes_on_the_results": {"cautions": ["In this cell, halving or doubling the Gaussian changes the value at 100 K by 10%."]}}, "dielectric_response": {"method": "Perturbation theory in r²SCAN+rVV10 by our DFT code, on a shifted 2×2×2 mesh, with the ions' part from the harmonic modes at Γ. One soft mode can dominate that part in a cell.", "known_error": "These weren't themselves checked against measurements. In 356 oxide cells both constants were a median 2% above those of a method in VASP, whose static constant erred by about 25% against measured oxides. That one was 1.6 to 1.8 times too high for five of nine films with much La or Zr, and only 0.4 to 0.6 of the four highest measured constants, those of Nb₂O₅, SrTa₂O₆, LaLuO₃ and a bismuth borate.", "electronic_dielectric_constant": 3.59, "static_dielectric_constant": 8.38, "mean_born_charges_e": {"N": -2.36, "O": -2.0, "Si": 3.3, "Zr": 4.42}}, "run_times": ["r²SCAN+rVV10 relaxation, perturbation theory with a field and Allen–Feldman sums in our DFT code (100 atoms): 380 s on 16 vCPUs (AMD EPYC)."]}